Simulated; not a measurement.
{"formula": "YCu3Fe4O12", "space_group": "Im-3", "property": "electric field gradients and quadrupole couplings", "method": {"name": "r²SCAN+U (U = 2.5 eV on Fe)", "program": "dft", "known_error": "In our tests on 74 crystals, none a known magnet or with a U, 83 quadrupole couplings lay typically 10% from the measured ones, but small ones can be far off, and in four salts with nearly degenerate d orbitals Fe's Mössbauer splittings were mostly 1.6 to 3 times too large."}, "notes": ["The gradients are for atoms at rest. Vzz is the tensor's principal value of largest size. A coupling is the size of eQVzz/h, for the isotope's tabulated quadrupole moment Q (Stone, IAEA, INDC(NDS)-0833, 2021).", "The gradients are those of the magnetic state, whose order, uneven filling of the orbitals or slight distortion can give a site a gradient or an asymmetry that the structure's symmetry forbids. Where it makes a site's atoms differ, the largest is given. An NQR line leaves out the hyperfine field of that order, which would split it.", "The remaining notes are on the crystal's structure and ground state.", "The measured crystal that matches it was made under high pressure, and may be only metastable at normal pressure.", "r²SCAN binds monovalent Cu in oxides too weakly against divalent Cu and the metal, by about 0.1 eV for each Cu atom in our test against measurement. So it makes Cu₂O unstable against CuO and Cu, though the real one is stable.", "In our tests on oxides, the gap in r²SCAN with a U missed measured ones by 0.5 eV on average, and was about as often too wide as too narrow.", "r²SCAN+U can choose the wrong magnetic order, or give one to a crystal that really has none."], "caution": "Some of these results are doubtful; see the notes after them.", "values": {"sites": {"Y": {"Vzz_1e21_V_per_m2": 0.0}, "Cu": {"Vzz_1e21_V_per_m2": -13.7, "asymmetry": 0.26, "Vzz_axis": "along ⟨100⟩", "isotope": "63Cu", "quadrupole_coupling_size_MHz": 72.7, "highest_NQR_line_MHz": 36.8}, "Fe": {"Vzz_1e21_V_per_m2": -0.87, "asymmetry": 0.0}, "O": {"Vzz_1e21_V_per_m2": 8.13, "asymmetry": 0.97, "isotope": "17O", "quadrupole_coupling_size_MHz": 5.03, "highest_NQR_line_MHz": 1.34}}}, "structure": {"cell": {"a": 7.365}, "sites": [["Y", "2a", 0, 0, 0], ["Cu", "6b", 0, 0.5, 0.5], ["Fe", "8c", 0.25, 0.25, 0.25], ["O", "24g", 0, 0.1648, 0.3085]], "relaxed_in": "r²SCAN+U (U = 2.5 eV on Fe)", "starting_structure": "a measured one from the Crystallography Open Database"}, "ground_state": {"method": "r²SCAN+U", "program": "dft", "energy_above_hull_meV_per_atom": 24, "magnetic_order": "antiferromagnetic"}, "notes_on_the_results": {"notes": ["By Löwdin's projections, Cu's d orbitals hold 9.17 electrons, and dxy + dx²−y² − (dxz + dyz)/2 − dz² is −0.70, with z along the axis of Vzz. These counts move charge from anions to cations, so they compare only between sites with like neighbours, and to about 0.03 electron. A positive imbalance makes Vzz more positive, but uneven p orbitals, which aren't counted, often outweigh it.", "Where the asymmetry is near 1, Vzz's sign and axis say little."]}, "run_times": {"this_property": ["r²SCAN+U single point with electric field gradients (40 atoms, 5×5×5 k-mesh, spin-polarised): 15 s on 16 vCPUs (AMD EPYC).", "r²SCAN+U single point (40 atoms, 5×5×5 k-mesh, spin-polarised): 24 s on 16 vCPUs (AMD EPYC).", "Together these used 10 vCPU-minutes."]}}